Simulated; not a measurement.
{"film": "amorphous Ga–Zn oxide (Ga:Zn = 2:1)", "defect": "one added H", "method": "Plane-wave PAW DFT in VASP 6.6.1, with the potentials In_d, Ga_d_GW, Zn, O and H, at 450 eV, in a periodic amorphous cell of about 72 metal atoms, made self-consistent at the one k-point (¼, ¼, ¼). Each run begins with a rough one in PBEsol, which in a charged cell gives a BRMIX warning, as it starts from neutral atoms. Every run is a single point at a structure that r²SCAN relaxed in our DFT code, in a cell that a learned potential had quenched. A defect's structure is a minimum from a search about one site. It needn't be the lowest there, nor its charge the stable one. The cell has one defect for about 100 O, and a uniform background cancels any charge. Its O are matched to the perfect film's by the least movement, which also names any vacant site, and a distance from the defect is from the nearest of that site and its H. r²SCAN and LAK are meta-GGAs, and HSE06 is a screened hybrid. A shift is a core electron's binding energy, as XPS sees it, less its element's mean in the perfect cell. An initial-state shift has no hole, and is that of the depth of r²SCAN's 1s level, for the metals too. A shift with the hole comes from the cost in total energy of taking an electron from one atom's O 1s, In 3d, Ga 2p or Zn 2p shell and out of the cell, while the valence electrons relax, without spin, and the atoms and the other core electrons are held. That cost less the 1s level's depth is set against its mean over eight O, or two atoms of that metal, drawn at random from the perfect cell, and the difference is added to the initial-state shift. A defect's cell is aligned with the perfect one on the levels of the half of the atoms that lie furthest from the defect. The atoms described are any hydroxyl's O, the nearest metal to any H on metal and, where electrons are trapped, the nearby metal or pair of metals whose spheres gain most s electrons in r²SCAN. Beside an H, those must also match the metals that hold the electrons in our DFT code. If that leaves no O or no metal, the most changed one is added, which is that within 4 Å whose 1s level the defect moves most, up or down. In, Ga and Zn count as bonded to O within 2.65, 2.35 and 2.5 Å, and to H within 2.45, 2.2 and 2.25, and H to O within 1.3.", "film's_making": "The film is modelled by 8 cubic, periodic and stoichiometric cells of 168 atoms, with no surface and no hydrogen of their own. A learned potential cooled each from a melt, at 10 K/ps from 1,900 to 700 K, at no pressure. r²SCAN relaxed the cells to zero pressure, though a cube keeps a shear stress of about 1 GPa, and aged them: it put a vacancy (neutral, and +2) or a proton at each O, or a hydride beside each metal atom, relaxed, undid that and relaxed again, and kept any form that was over 0.04 eV lower with no O–O or metal–metal bond. A wider search can still find lower ones. A sputtered or ALD film isn't made so, and its structure may differ.", "known_errors": "An initial-state shift can have the wrong sign beside a defect: in our first 450 or so defects, r²SCAN's hole added 0.4 to 1.0 eV at a hydroxyl, and took 0.3 to 1.0 eV from a metal with trapped electrons, 0.2 ± 0.1 from a hydride's metal and 0.1 ± 0.2 from an O beside a vacancy. Beside a charged defect that was alone, with no free carriers, the shifts would be roughly 0.2 eV higher for each positive charge and lower for each negative one, which can be 100% of them, and that isn't added. The few drawn atoms leave the zero of the shifts with a hole unsure by about 0.04 eV, or 8% of a shift of 0.5 eV. In five defects' cells, a cutoff of 600 eV or four k-points moved r²SCAN's shifts by at most 0.01 eV, or 2% of their mean size. Between gases, such shifts were within about 5% of those of PySCF with all electrons, though each metal had only two or three gases. No larger cell was tried, and no second code has repeated a film.", "lab_check": "Against hydroxyls' measured O 1s shifts in eight crystalline hydroxides and oxyhydroxides, r²SCAN's were 14% (0.16 eV) off on average, mostly too small, which passes our bar of 25%. LAK's and HSE06's were 12% off. In amorphous InGaZnO₄, ZnGa₂O₄ and ZnAl₂O₄, seven separations of O 1s from a metal's line, less the same in that metal's own oxide, were 92% (0.23 eV) off in r²SCAN, which misses that bar, though the sources themselves scatter by 0.1 to 0.3 eV. The shifts of metal–metal bonds in GaSe and InSe had the right sign and were 33% too small, but are too few for a test. No shift at a vacancy or a hydride was checked.", "series": "XPS shifts: added H atoms in amorphous Ga–Zn oxide (Ga:Zn = 2:1)", "cell": {"name": "cell 7, site 112", "atoms_with_no_defect": "Ga48 Zn24 O96", "side_Å": 12.9, "film's_density_g/cm³": 5.08}, "charge": "−1", "hydrogen_is": "H on metal", "atoms_within_4_Å_of_the_defect_or_described_below,_by_their_numbers_in_this_cell,_xyz_in_Å": "H 168: 0.00 0.00 0.00; Ga 8: -0.04 -1.48 -0.45; Zn 51: -1.80 0.67 0.98; O 106: -1.95 0.96 -0.93; Ga 6: -0.57 2.08 -1.54; O 107: -0.64 -2.54 0.95; O 95: 1.64 -2.00 -1.05; O 112: -1.20 -0.43 2.55; O 79: 1.00 1.48 -2.29; O 123: 1.75 -1.72 1.78; O 152: -0.99 -2.32 -1.88; Ga 41: 0.07 -1.76 2.64; O 165: 1.32 2.53 1.86; O 128: -0.25 3.41 -0.36; O 108: -1.67 2.38 1.88; Zn 52: 2.72 1.82 -1.62; Zn 65: 2.45 -2.95 0.49; Ga 38: -0.20 2.67 2.88; O 86: -3.62 0.12 1.58", "about_this_form": ["This form came from a search for H on metal, which usually isn't the lowest at this charge: in r²SCAN a hydroxyl beside a metal–metal bond is often lower."], "atoms": [{"line": "O 1s of atom 106", "is": "the most changed O within 4 Å", "neighbours_(and_how_many_O_each_metal_has)": "Ga at 1.87 Å (4 O), Ga at 1.93 Å (5 O), Zn at 1.94 Å (4 O)", "from_the_defect_Å": 2.36, "in_the_perfect_film": "Ga at 1.81 Å (4 O), Ga at 1.86 Å (4 O), Zn at 1.91 Å (4 O)", "moved_from_there_Å": 1.53, "initial-state_shift_in_r²SCAN_eV": -0.31, "of_which_the_change_from_the_perfect_film_eV": -0.89, "shift_with_the_hole_eV": {"r²SCAN": -0.5, "LAK": -0.51, "HSE06": -0.52}}, {"line": "Ga 2p of atom 8", "is": "the nearest metal to an H on metal", "neighbours": "O at 1.85, 1.86 and 1.91 Å; H at 1.54 Å; nearest metal Zn at 3.04 Å", "from_the_defect_Å": 1.54, "in_the_perfect_film": "O at 1.81, 1.84, 1.85 and 1.90 Å; nearest metal Zn at 3.11 Å", "moved_from_there_Å": 0.16, "initial-state_shift_in_r²SCAN_eV": 0.35, "of_which_the_change_from_the_perfect_film_eV": -0.05, "shift_with_the_hole_eV": {"r²SCAN": 0.25, "LAK": 0.27, "HSE06": 0.22}}], "other_atoms_within_4_Å": {"columns": "the atom (and its neighbours), its distance from the defect in Å, its initial-state shift in r²SCAN, and the change in that from the perfect film, in eV", "rows": ["Zn 51 (4 O and 1 H, was 4 O) 2.16 -0.18 -0.10", "Ga 6 (4 O) 2.65 -0.35 -0.26", "O 107 (Ga3) 2.79 0.05 -0.29", "O 95 (Ga2Zn) 2.79 0.11 -0.24", "O 112 (Ga2Zn) 2.85 -0.51 -0.17", "O 79 (Ga2Zn) 2.90 0.36 0.07", "O 123 (Ga2Zn) 3.03 -0.19 -0.07", "O 152 (Ga3) 3.15 0.75 -0.07", "Ga 41 (5 O) 3.17 -0.24 -0.09", "O 165 (Ga3) 3.40 0.02 -0.05", "O 128 (Ga2Zn) 3.44 -0.52 -0.18", "O 108 (GaZn2, was GaZn3) 3.46 -0.46 -0.34", "Zn 52 (3 O, was 4 O) 3.65 0.98 0.08", "Zn 65 (4 O) 3.87 0.23 -0.13", "Ga 38 (4 O) 3.93 -0.41 -0.12", "O 86 (Ga2Zn) 3.95 -0.55 -0.33"]}, "initial-state_shifts_in_r²SCAN_of_the_cell's_96_O": {"mean_change_from_the_perfect_film_of_the_11_within_4_Å_eV": -0.23, "greatest_eV": {"here": 1.19, "at_the_same_sites_in_the_perfect_film": 1.2}, "number_over_+0.8_eV": {"here": 3, "at_the_same_sites_in_the_perfect_film": 4}}, "rough_addition_to_the_shifts_beside_the_defect_if_it_were_alone,_with_no_background_or_free_carriers,_as_a_point_charge_in_the_film's_calculated_static_permittivity_eV": -0.25, "mean_seconds_for_one_hole_on_16_vCPUs,_with_the_last_two_starting_from_r²SCAN's_orbitals": {"the start in PBEsol": 292, "r²SCAN": 306, "LAK": 332, "HSE06": 3689}, "run_times": ["r²SCAN ground state, with core levels and field gradients, in VASP, 2 runs (168 to 169 atoms): 568 to 736 s each on 16 vCPUs (AMD EPYC).", "single points with a core hole in r²SCAN, then LAK, then HSE06, in VASP, 2 runs (169 atoms): 4,534 to 4,709 s each on 16 vCPUs (AMD EPYC, Intel Xeon).", "LAK ground state, with core levels and field gradients, in VASP (169 atoms): 803 s on 16 vCPUs (AMD EPYC).", "HSE06 ground state, with core levels and field gradients, in VASP (169 atoms): 3,851 s on 16 vCPUs (AMD EPYC)."]}